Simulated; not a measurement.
{"formula": "MgAg7Al4", "space_group": "P-3m1", "property": "relaxed structure and formation energy", "method": {"name": "r²SCAN", "program": "dft", "known_error": "On alloys and other crystals with few anions or none in our tests, it missed measured formation enthalpies by 0.05 eV per atom and volumes by 1.5% on average. Its competing phases and elements may have used any of our builds. Put on one zero, their energies agreed within 0.13 meV per atom in nine of ten, but about one magnetic run in fifty ended in another state."}, "notes": ["A learned potential took the relaxation's first steps, and DFT finished it. No distortion of lower symmetry was looked for, except any that an order of spins or orbitals brings, so the crystal may be unstable against one.", "The hull is built from a list of measured and predicted phases of these elements, in the same method. Most of those were relaxed by a learned potential and then loosely by DFT, which in a few left the potential's cell as it was.", "In our tests the cohesive energies of 22 transition metals missed by 0.4 eV per atom on average, and a compound carries its elements' errors in proportion.", "The states at the Fermi level are averaged over about 0.1 eV.", "A label such as Ag1 counts that element's sites, in the structure's order.", "The formation energy is relative to hcp Mg, fcc Ag and fcc Al.", "Our list of phases has no other structure of this formula, so none was compared."], "structure": {"cell": {"a": 4.518, "c": 11.249}, "sites": [["Mg", "1a", 0, 0, 0], ["Ag", "1b", 0, 0, 0.5], ["Ag", "2c", 0, 0, 0.2444], ["Ag", "2d", "1/3", "2/3", 0.091], ["Ag", "2d", "1/3", "2/3", 0.3474], ["Al", "2d", "1/3", "2/3", 0.5877], ["Al", "2d", "1/3", "2/3", 0.8388]], "relaxed_in": "r²SCAN", "before_relaxation": {"source": "a calculated one from the Alexandria database", "space_group": "P-3m1", "cell": {"a": 4.552, "c": 11.434}, "sites": [["Mg", "1a", 0, 0, 0], ["Ag", "1b", 0, 0, 0.5], ["Ag", "2c", 0, 0, 0.244], ["Ag", "2d", "1/3", "2/3", 0.0932], ["Ag", "2d", "1/3", "2/3", 0.3524], ["Al", "2d", "1/3", "2/3", 0.5924], ["Al", "2d", "1/3", "2/3", 0.8399]]}}, "values": {"formation_energy_eV_per_atom": -0.06, "energy_above_hull_meV_per_atom": 28, "cohesive_energy_eV_per_atom": 3.07, "band_gap_eV": 0.0, "states_at_fermi_level_per_eV_per_atom": 0.2, "unenhanced_sommerfeld_coefficient_mJ_per_K2_per_mol_of_atoms": 0.48, "density_g_per_cm3": 7.41, "volume_Å3_per_atom": 16.57, "magnetic_order": "none", "dimensions_of_bonding": 3, "is_polar": false, "nearest_neighbours_Å": {"Ag–Al": 2.7, "Mg–Ag": 2.75}, "neighbours": {"Mg": "8 Ag (2 at 2.75 and 6 at 2.80 Å) and 6 Al at 3.18 Å", "Ag1": "6 Al at 2.79 Å and 8 Ag (2 at 2.87 and 6 at 3.12 Å)", "Ag2": "1 Mg at 2.75 Å, 6 Al (3 at 2.77 and 3 at 3.22 Å) and 7 Ag (3 at 2.85, 1 at 2.87 and 3 at 3.13 Å)", "Ag3": "4 Al (3 at 2.73 and 1 at 2.84 Å), 3 Mg at 2.80 Å and 4 Ag (1 at 2.88 and 3 at 3.13 Å)", "Ag4": "4 Al (1 at 2.70 and 3 at 2.71 Å) and 7 Ag (3 at 2.85, 1 at 2.88 and 3 at 3.12 Å)", "Al1": "10 Ag (7 at 2.70 to 2.79 and 3 at 3.22 Å) and 1 Al at 2.82 Å", "Al2": "7 Ag (3 at 2.73, 3 at 2.77 and 1 at 2.84 Å), 1 Al at 2.82 Å and 3 Mg at 3.18 Å"}, "lowest_mixture_of_other_formulas": [{"formula": "AgAl", "space_group": "Pmmn", "share_of_atoms": 0.333, "formation_energy_eV_per_atom": -0.043, "structure_is_from": "Alexandria"}, {"formula": "Ag3Al", "space_group": "R3", "share_of_atoms": 0.333, "formation_energy_eV_per_atom": -0.064, "structure_is_from": "the Materials Project"}, {"formula": "MgAg2Al", "space_group": "Fm-3m", "share_of_atoms": 0.333, "formation_energy_eV_per_atom": -0.158, "structure_is_from": "the Materials Project"}], "energy_above_that_mixture_meV_per_atom": 28}, "notes_on_the_results": {"notes": ["No lower state came from starting with parallel spins."]}, "run_times": {"relaxation_and_ground_state": ["The learned potential PET-MAD, first guess at the structure, which DFT may not use (12 atoms): 15 s on 4 vCPUs (AMD EPYC).", "r²SCAN single point, 5 runs (12 atoms): from 11 s (50 k-points, spin-polarised) to 25 s (605 k-points) on 4 vCPUs (AMD EPYC), summing to 83 s.", "r²SCAN relaxation (12 atoms, 243 k-points, 5 steps): 10 s on 16 vCPUs (AMD EPYC).", "r²SCAN single point with band energies (12 atoms, 243 k-points, bands at 139 k-points): 14 s on 16 vCPUs (AMD EPYC).", "Together these used 13 vCPU-minutes."]}}